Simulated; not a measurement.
{"property": "adsorption energy", "adsorbate": "Al(OEt)3", "adsorbate_name": "triethoxoaluminium", "adsorbate_formula": "C6H15AlO3", "surface": "α-cristobalite SiO₂(101) with 4.9 single silanols per nm²", "series": ["Adsorption of compounds of Al on α-cristobalite SiO₂(101) with 4.9 single silanols per nm², changing the ligands", "Adsorption of the compounds M(OEt)3 on α-cristobalite SiO₂(101) with 4.9 single silanols per nm², changing the central atom M", "Adsorption of Al(OEt)3 on the metals, nitrides and oxides that meet in selective deposition, changing the surface"], "definition": "The energy of the slab with one adsorbate, less those of the relaxed clean slab and the free adsorbate, so that a negative one means binding. It has no zero-point, thermal or spin–orbit term.", "method": "Plane-wave PAW DFT, with a dipole correction and Gaussian smearing of 0.01 eV, extrapolated to none. r²SCAN+rVV10 relaxed the slabs at a cutoff of 570 eV with the Γ point. rev-vdW-DF2, RPBE-D3, HSE06-D3 and ωB97M-V are self-consistent single points on those structures, at 510 eV (570 for ωB97M-V). D3 is the dftd3 library's, with zero damping for RPBE and Becke–Johnson damping for HSE06. The free adsorbate is in a box, at Γ, relaxed from a conformer that the learned potential OrbMol chose. The DFT code's cutoffs are the middle of a smooth edge, and its single points have its search for lower electronic states. The slab's runs have no spin, and that with the adsorbate was tested for a magnetic state.", "slab": "The slab was cut from the bulk crystal, with two sheets of tetrahedra. Its lowest layers are held at the bulk's places, and their cut bonds are capped with H. Its top was annealed with the learned potential PET-MAD-S 1.6, and r²SCAN+rVV10 then chose among several forms. Its cell has 64 O, 32 Si and 16 H, and one adsorbate on one side, which is 0.61 per nm².", "search": "The learned potential PET-MAD with D3 and another learned potential proposed poses from 240 starts and 48 further moves. DFT took a few steps in 10 trials, and went on to relax 5. The search was for the whole molecule, and didn't look for its reactions, whose products may lie much lower. Starts were put in contact, so a barrier may lie between the gas and a structure here.", "known_errors": "Against 14 measured energies of small molecules on hydroxylated silica, r²SCAN+rVV10 failed our check. It missed them by 0.51 eV on average (95% of their mean), mostly binding too strongly, and changes between like cases by 0.30 eV (326%). The other methods' errors in the energies were 83% in rev-vdW-DF2, 78% in RPBE-D3, 101% in HSE06-D3 and 93% in ωB97M-V. All but one of those cases set a powder against the best site of a small patch of glass, which has deep hollows and strained Si. They leave out additions across a Si–O bond, by a rule made after the first results. On quartz, the one crystal, r²SCAN+rVV10's error was 5%. None of those adsorbates had Al. In 76 adsorptions of molecules on silicon and, less often, its oxide and nitride, mostly weak ones, the mean differences from our values corrected to CCSD(T) were 8% (0.05 eV) for r²SCAN+rVV10, 10% for rev-vdW-DF2, 12% for ωB97M-V, 15% for RPBE-D3 and 17% for HSE06-D3. In 70 random cases, two searches that were at least as thorough as this one differed by over 0.05 eV in five (by up to 1.2 eV, or about 50%), and in a sixth only one of them found a minimum with the molecule whole. So a lower structure is missed in a few per cent or more. In 25 cases, 1.3 to 2 times the area moved the energy by 0.02 eV on average (1%), and 0.19 at most. In 27 cases on nine crystalline faces, a slab half as thick again moved it by 0.01 eV on average (1%) and 0.08 at most, but on rutile TiO₂(110) the thickness moved it by up to 0.3 eV (12%).", "notes": ["The energies count from a single molecule, but its vapour can be largely dimers or larger clusters, from which it would bind less strongly."], "adsorption_energy_eV": {"r²SCAN+rVV10": -2.16, "rev-vdW-DF2": -1.91, "RPBE-D3": -1.76, "HSE06-D3": -2.14, "ωB97M-V": -2.09}, "agreement": "The 5 functionals agree on the sign. They span 0.40 eV, or 19% of r²SCAN+rVV10's value.", "log10_of_the_desorption_rate_per_s": {"about": "Only an estimate, which takes the binding energy for the barrier. Its prefactor of 1e16 per second is assumed, and could be off by two or three powers of ten. Each 0.1 eV of error in the energy is about another, and r²SCAN+rVV10 mostly binds too strongly, so the true rate is probably higher, and may lie outside the range. A reaction may come first.", "150 °C": {"r²SCAN+rVV10": -10, "range_over_the_functionals": [-10, -5]}, "300 °C": {"r²SCAN+rVV10": -3, "range_over_the_functionals": [-3, 1]}}, "in_r²SCAN+rVV10": {"geometry": {"about": "A bond here is a distance within 0.4 Å of the sum of two covalent radii, or 0.3 Å with H.", "binding": "Its Al is bonded to 1 O of the surface. It accepts 2 hydrogen bonds.", "bonds_to_the_surface": {"adsorbate Al (which had bonds to 3 O) to surface O (which had bonds to 1 H and 1 Si)": {"ang": [1.92], "bond_index_ICOBI": [0.36]}}, "hydrogen_bonds_ang": [{"surface O–H···O": 1.56}, {"surface O–H···O": 1.74}], "height_of_its_lowest_C_over_the_outermost_O_ang": 1.19, "its_most_changed_bonds_free_and_adsorbed_ang": {"Al–O": [[1.683, 1.733], [1.683, 1.73], [1.683, 1.694]], "C–O": [[1.415, 1.433], [1.415, 1.403], [1.415, 1.421]]}, "angles_free_and_adsorbed_deg": {"at its bonded Al": [[120.0, 120.0, 120.0], [113.4, 114.7, 118.3]]}, "largest_move_in_the_slab_but_for_H_ang": {"O": 0.34}, "shortest_distance_to_its_periodic_images_ang": 5.62}, "parts_of_the_energy_eV": {"straining_the_slab": 0.38, "straining_the_adsorbate": 0.54, "between_its_periodic_images_without_the_slab": -0.01, "joining_the_two_in_those_shapes": -3.07}, "rVV10's_term_within_the_whole_eV": -0.48, "bader_charges_e": {"net_on_the_adsorbate's_atoms": 0.1, "at_its_closest_bonds_before_and_after": {"adsorbate Al (which had bonds to 3 O)": [2.54, 2.58], "surface O (which had bonds to 1 H and 1 Si)": [-1.45, -1.52]}}, "dipole_of_the_free_adsorbate_debye": 0.36, "shift_of_the_vacuum_level_on_adsorption_eV": -0.18, "other_relaxed_structures": [{"binding": "It has become C6H16AlO4 (with OH from the slab, bonded to the surface's Si). Within the slab 1 Si–O bond opened.", "energy_from_the_same_zero_eV": -2.0}], "structure": {"about": "In Å, from the slab's nearest atom, with z along the outward normal.", "cell_ang": [[12.857, 0.0, 0.0], [-2.052, 12.692, 0.0], [0.0, 0.0, 32.0]], "adsorbate": ["Al 2.17 1.01 1.23", "C 3.35 4.16 0.83", "C 2.04 3.76 1.49", "O 1.50 2.57 0.90", "H 4.11 3.39 0.99", "H 3.20 4.29 -0.24", "H 3.72 5.10 1.24", "H 1.30 4.55 1.37", "H 2.20 3.60 2.56", "C 0.32 -2.57 1.47", "C 0.60 -1.23 2.11", "O 1.03 -0.30 1.13", "H -0.46 -2.48 0.71", "H -0.01 -3.29 2.21", "H 1.22 -2.95 0.98", "H 1.36 -1.32 2.89", "H -0.31 -0.84 2.60", "C 4.52 -1.07 2.18", "C 4.10 0.05 3.12", "O 3.28 1.01 2.50", "H 5.16 -1.79 2.69", "H 5.08 -0.68 1.32", "H 3.64 -1.61 1.81", "H 3.59 -0.37 3.99", "H 5.00 0.55 3.49"], "nearest_atoms_of_the_slab": ["H 0.00 0.00 0.00", "H 0.08 3.19 0.11", "O 3.10 0.51 -0.38", "H 3.14 -0.46 -0.43", "O -0.58 0.31 -0.76", "H 4.36 -2.78 -0.38", "O 3.42 5.65 -2.45", "O -0.63 3.74 -0.31", "O 3.47 -2.73 -0.76", "O 4.65 2.23 -1.73", "O -0.78 -4.10 -1.72", "O 0.92 5.44 -1.70", "O 5.19 6.73 -0.75", "O 6.71 -2.67 -0.38", "O 2.04 2.11 -2.19", "Si 4.97 6.00 -2.19", "O 0.35 -1.73 -2.25", "H 6.09 6.67 -0.39", "O 5.78 4.60 -2.24", "Si 3.36 1.28 -1.86", "Si 1.94 6.24 -2.66", "Si -0.35 4.42 -1.74", "Si 0.25 -3.28 -2.66", "O 1.73 -3.89 -2.44", "O 5.76 -1.08 -2.17", "Si -0.55 -0.38 -2.20", "Si 5.70 3.05 -2.67", "Si 3.27 -3.51 -2.19"]}}, "orbital_levels_from_the_vacuum_eV": {"about": "A thin slab's edges differ from a thick crystal's, and may be those of either face. An empty level within 1.2 eV of the vacuum is left out.", "r²SCAN+rVV10": {"clean_slab_over_the_whole_zone": {"highest_filled": -8.31, "lowest_empty": -1.59}, "free_adsorbate": {"highest_filled": -6.64}, "with_the_adsorbate_on_the_mesh": {"highest_filled": -6.39, "lowest_empty": -1.38, "shares_of_those_on_the_adsorbate": [0.98, 0.09]}}, "HSE06": {"clean_slab_over_the_whole_zone": {"highest_filled": -9.17, "lowest_empty": -1.4}, "free_adsorbate": {"highest_filled": -7.47}, "with_the_adsorbate_on_the_mesh": {"highest_filled": -7.21, "shares_of_those_on_the_adsorbate": [0.98]}}}, "runs_below": "They are those on the slab with its adsorbate, and any that ran out of memory. The references' had like inputs, and are left out with their warnings. The first steps were stopped after six on purpose, which the DFT code can call a failure.", "run_times": ["run in the DFT code that needed more memory, 4 runs: 52 to 227 s each on 8 vCPUs (AMD EPYC, Intel Xeon).", "relaxations with a learned potential, and not DFT (137 atoms): 61 s on one shared H100.", "search for poses with the learned potential PET-MAD-S 1.6.0 and D3 (137 atoms): 1,986 s on 16 vCPUs (Intel Xeon).", "r²SCAN+rVV10 first steps from several poses in the DFT code, 3 runs (137 atoms): 161 to 501 s each on 8 vCPUs (AMD EPYC).", "r²SCAN+rVV10 relaxation, 5 runs (137 atoms): 36 to 467 s each on 8 vCPUs (AMD EPYC).", "r²SCAN+rVV10 single point, 3 runs (137 atoms): 54 to 262 s each on 16 vCPUs (AMD EPYC, Intel Xeon).", "rev-vdW-DF2 and RPBE single points (137 atoms): 63 s on 8 vCPUs (AMD EPYC).", "HSE06 single point (137 atoms): 13 s on one H200.", "ωB97M-V single point (137 atoms): 25 s on one H200."]}